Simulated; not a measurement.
{"formula": "Al(NH3)2I3", "space_group": "C2/m", "property": "refractive index and optical absorption", "method": {"name": "r²SCAN+rVV10 by independent particles, moved to HSE06's gap, without excitons, local fields, phonons or spin–orbit coupling", "program": "dft", "known_error": "In our tests on 54 crystals with direct gaps over 1.2 eV, it missed the refractive index measured below the gap by 3% on average, while Abbe numbers were about a quarter too high, and absorption near the edge was often only half the measured."}, "notes": ["Local fields would lower the index and the absorption most for light polarised perpendicular to its chains. If p, d or f levels of I form a band edge, spin–orbit coupling mixes them, which can brighten a weak or forbidden transition, though not one that parity forbids, and can shrink the spread between polarisations.", "The onsets share the error of HSE06's gap. In our tests on 150 semiconductors to which it gave 1 to 4 eV, HSE06 missed the measured gap by 0.3 eV on average, and was up to about 1 eV too narrow in ionic ones.", "The remaining notes are on the crystal's structure and ground state.", "The gap in r²SCAN+rVV10 is typically 20 to 30% too narrow, by our tests."], "caution": "Some of these results are doubtful; see the notes after them.", "structure": {"cell": {"a": 11.984, "b": 5.642, "c": 7.806, "beta": 129.05}, "sites": [["Al", "2a", 0, 0, 0], ["N", "4i", 0.0125, 0, 0.758], ["H", "4i", 0.0869, 0, 0.3938], ["H", "8j", 0.0666, 0.1459, 0.7659], ["I", "2b", 0, 0.5, 0], ["I", "4i", 0.292, 0, 0.2967]], "relaxed_in": "r²SCAN+rVV10", "starting_structure": "a calculated one, made by putting other elements into a structure from the Materials Project or the Crystallography Open Database and relaxing it with the learned potential PET-OMat"}, "values": {"refractive_index_at_long_wavelengths": 1.95, "electronic_permittivity": 3.8, "refractive_index_at_589_nm": 2.01, "refractive_index_at_589_nm_by_polarisation": {"at 3° from c": 1.86, "nearly perpendicular to the bc plane": 2.07, "along b": 2.08}, "birefringence_at_long_wavelengths": 0.19, "birefringence_at_589_nm": 0.219, "abbe_number": 22, "onset_of_direct_absorption_at_1_per_μm_eV": 3.75, "onset_above_band_gap_eV": 0.52, "onset_of_direct_absorption_at_10_per_μm_eV": 5.01, "direct_absorption_at_589_nm_per_μm": 0, "efficiency_of_an_ideal_solar_cell_0.5_μm_thick_by_direct_absorption_percent": 0.4}, "ground_state": {"method": "r²SCAN+rVV10", "program": "dft", "energy_above_hull_meV_per_atom": 32, "magnetic_order": "none"}, "notes_on_the_results": {"notes": ["Every transition is moved up by 0.49 eV, which makes the least direct gap 3.66 eV, as in HSE06. The band gap in HSE06 is 3.23 eV, and without phonons nothing is absorbed between the two.", "The transition across r²SCAN+rVV10's least direct gap, at Γ, is weak: its Kane energy 2|p|²/m is 0.29 eV, as a mean over polarisations. The first transition at that point whose mean Kane energy is 1 eV or more lies 0.07 eV higher.", "Some polarisation reaches 1 per μm at 3.71 eV, and at 4.05 eV all of them do, a spread of 0.33 eV. The first polarisation lies at 49° from a and the last along c, 79° apart.", "Up to 11 eV, the mean ε₂, smoothed by 0.1 eV, has peaks of 0.70 at 4.1 eV, 3.4 at 6.0 eV and 7.8 at 7.2 eV.", "Spin–orbit coupling, which is left out, narrows the least direct gap by 0.30 eV, and may move the onsets by as much. A solar cell's efficiency could be far from this one."]}, "run_times": {"this_property": ["HSE06 single point with band energies (12 atoms, 45 k-points, bands at 7 k-points): 16 s on 16 vCPUs (Intel Xeon).", "r²SCAN+rVV10 single point with independent-particle optics (12 atoms, 75 k-points, 77 bands, k·p interpolation between the k-points): 55 s on 4 vCPUs (Intel Xeon).", "r²SCAN+rVV10 single point with independent-particle optics (12 atoms, 75 k-points, 1 k-point for the optics, 21 empty bands): 27 s on 4 vCPUs (Intel Xeon).", "Together these used 9.7 vCPU-minutes."]}}